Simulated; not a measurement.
{"title": "Selective deposition: binding and first reactions of GeH₄ [germane] on amorphous Al₂O₃ with 7.2 OH per nm²", "notation": "A star marks what is bound to the surface.", "series": [{"series": "Selective deposition: GeH₄ [germane] on each surface", "what_changes": "the surface"}, {"series": "Selective deposition: each precursor on amorphous Al₂O₃ with 7.2 OH per nm²", "what_changes": "the precursor"}], "method": {"slab": "The slab was cut from a glass that the learned potential PET-MAD-S 1.6 quenched from the melt, and that r²SCAN+rVV10 relaxed to zero stress. Its lower part is held, and carries three split water molecules. That potential placed the water, and annealed the slab, and r²SCAN+rVV10 then chose among several forms. For this record DFT relaxed all but the 52 held atoms of the slab's 111 (Al₃₆H₁₄O₆₁), in a periodic cell of 10.36 by 10.70 Å at 90° (1.11 nm²) that is 30 Å high.", "dft": "Plane-wave PAW DFT, with a cutoff of 540 eV (around which the plane waves fade out), the Γ point alone, Gaussian smearing of 0.01 eV and a dipole correction. Each gas is one molecule in a box, at the same cutoff. Structures were converged on r²SCAN+rVV10's own forces, to 0.03 eV/Å unless a doubt says otherwise, by our optimiser, in which a learned potential only chooses the next point. Each energy is then a single point with a search for lower electronic states, magnetic ones included. The values in HSE06-D3(BJ), optB88-vdW, rev-vdW-DF2 and ωB97M-V are such single points on r²SCAN+rVV10's structures, and not those methods' own minima or saddles.", "search_for_poses": "Poses of the whole molecule were proposed by the learned potential PET-MAD-S 1.6.0 and another learned potential, from 208 starts and by brief heating. DFT relaxed 6 of the lowest. The bound state is the lowest that stayed whole, of those and of the reactions' own starts, and a lower one may exist.", "search_for_reactions": "The sorts of reaction were chosen by rule, from the molecule's groups and the face's sites. Each was searched with the potential PET-MAD (PET-MAD-S 1.6, learned from r²SCAN without spin), with D3(BJ) added, from many docked starts at a few sites of each kind and from the lowest poses, by climbing from half-made bonds and by driving them. A second search with a learned potential proposed further paths. DFT followed the likeliest paths of the likeliest sorts, going by their tops and by how firmly their products are held. A product is its own path's, and a lower one may lie at another site. A saddle has a negative curvature in DFT, and was followed down on both sides. No barrier was searched for between the gas, the bound state and a path's own start, unless its outcome or doubts say so. A lower path, or another reaction altogether, may exist.", "warnings": "The optimiser's points go through the program's interface for dynamics, which can warn of a trajectory's energy whenever the search jumps to an unrelated structure. A real change of electronic state at a given structure shows against its single point, and is then listed as a doubt.", "states": "All of these are r²SCAN+rVV10's, unless a key names another method. An atom's number is its place in the cell, and a bonded neighbour is any atom within about 1.3 times the sum of the covalent radii, which at a saddle can be a mere contact. Energies count from the surface before the step, with any arriving gas far away. An imaginary wavenumber is from DFT's curvature along a direction that the optimiser's model gave, so its size is a lower limit. A slab's gap and edges are those of the whole thin slab at its k-points, surface states and underside included, so they aren't the material's own. Where a molecule has no bound empty level, its LUMO is a state of its box. The dipole is the whole cell's, and is positive where its positive end is on top. Lists of vibrations hold the other atoms still, and so can give a smaller imaginary one. Positions are those of the molecule and the atoms that hold it, with the vacuum along +z."}, "known_errors": ["This method's transition states missed our check against measurements: r²SCAN+rVV10 put 18 of 19, mostly of small molecules on silicon and metals, lower against the gas than experiments do, and was off by 0.38 eV on average (76% of their mean size, or 3.7 decades in a rate at 250 °C), and rev-vdW-DF2 by 0.30 eV (59%). A second check judged r²SCAN+rVV10's mean errors by pass marks that we fixed beforehand. Its measurements are mostly of small molecules, and its desorptions mostly of weakly bound ones, near 200 K. The 55 free-energy barriers to desorption from metals were 22% off, mostly too high, which passes, but is no better than guessing one value for all (rev-vdW-DF2 was 30% off, mostly too low, and misses). Without Au and Ag r²SCAN+rVV10's error is 32%, which would miss. The 31 on bare oxides and graphite were 18% off, which passes (rev-vdW-DF2 was 29% off, and misses). The 20 prefactors of desorption were 1.5 decades off, mostly too high, which only just passes, but is no better than guessing one value for all. The 16 free-energy barriers to a first reaction on metals were 26% off, mostly too low, which misses (rev-vdW-DF2 was 26% off, mostly too low, and misses). The 14 free-energy barriers to a layer's decomposition on metals were 51% off, mostly too high, which misses, and is no better than guessing one value for all (rev-vdW-DF2 was 50% off, and misses). The worst was four times too high, in a perfect layer that left its fragments no free site, and 3 more layers gave no value. The 10 chances that a precursor reacts at a collision were 4.2 decades off, too high in 8, which misses, and is no better than guessing one value for all (rev-vdW-DF2 was 4.0 decades off, too high in 8, and misses). About half of those references are our estimates from the dose that saturates a face, whereas the calculation is for its best site. The 12 chances that H₂ or CH₄ reacts at a collision with a metal were 1.6 decades off, too high in 12, which passes (rev-vdW-DF2 was 1.0 decades off, too high in 10, and passes). The 43 full layers' densities were 27% off, which misses. On metals the outcome was right for 42 of 43 molecules that react on heating, and 18 of 27 that leave whole, which misses. Another 5 of its slowest cases hadn't ended. No rate was checked for a precursor of Mo, Ru or Hf, on a native oxide, or for any precursor on a layer.", "In r²SCAN+rVV10, 39 bound states moved by 0.02 eV on average (1% of the binding), and by 0.2 eV at most. The tops of 34 fastest reactions moved by 0.11 eV (11% of the barrier): four were lower by 0.1 to 0.5 eV, and three were higher, the worst by 0.8 and 1.2 eV. Once a slower reaction's top fell by 0.5 eV, which made it the fastest. Both searches share their potentials and their rules for sites, so they can miss the same path.", "Outside the rates, energies are electronic ones, extrapolated to no smearing, with no zero-point, thermal or entropy terms and no spin–orbit coupling. They hold for this slab and coverage, and the slab's size wasn't varied for this case.", "The face is one ideal slab, without steps, defects or impurities other than any that its description names, and it carries one such molecule in each cell.", "These are calculated steps on ideal slabs, and no forecast of whether or where a film grows, even where the methods agree. A rule that we built on such steps called 22 of 50 published cases of selective deposition rightly (44%), where always saying “no selectivity” gets 25.", "The Al₂O₃ slab isn't in its lowest form. The values here count from the slab as it was prepared, unless they say otherwise."], "doubts": ["This is one patch of 1.1 nm² of one glass, whose sites differ from each other and from other patches'.", "Some of these results are doubtful; see the notes after them."], "binding": {"value": {"quantity": "adsorption energy, which is negative where it binds. With its sign turned it's the barrier to desorption, if none lies in the way of adsorption", "eV": {"r²SCAN+rVV10": -0.43, "HSE06-D3(BJ)": -0.51, "optB88-vdW": -0.45, "rev-vdW-DF2": -0.33, "ωB97M-V": -0.48}, "agreement": "The slab's 5 methods with dispersion agree on the sign, and span 0.18 eV, or 42% of r²SCAN+rVV10's value."}, "relaxed_poses_above_the_lowest_in_r²SCAN+rVV10_eV": "0.00, 0.02, 0.02, 0.02, 0.11, 0.16. These are the relaxations' own energies, before any search for a lower magnetic state.", "held_by": "no bond or hydrogen bond, going by distances", "shortest_distances_Å": {"its Ge to the face's O": 3.05}, "states": {"the surface alone": {"bonded_neighbours_Å": {"Al63": "O66 1.78, O48 1.82, O79 1.82, O77 1.85, O52 1.96", "O106": "H107 0.96, Al75 1.71"}, "bader_charges_e": {"Al63": 2.6, "O106": -1.44}, "gap_eV": {"r²SCAN+rVV10": 4.59, "HSE06-D3(BJ)": 5.68}, "band_edges_from_the_vacuum_eV": {"r²SCAN+rVV10": {"highest_filled": -6.72, "lowest_empty": -2.14}, "HSE06-D3(BJ)": {"highest_filled": -7.6, "lowest_empty": -1.92}}, "dipole_e_Å": -0.24}, "the free molecule": {"bonded_neighbours_Å": {"Ge112": "H114 1.52, H116 1.52, H115 1.52, H113 1.52", "H116": "Ge112 1.52"}, "bader_charges_e": {"Ge112": 1.32, "H116": -0.33}, "homo_lumo_gap_eV": {"r²SCAN+rVV10": 8.5, "HSE06-D3(BJ)": 8.66}}, "the bound molecule": {"bonded_neighbours_Å": {"Al63": "O79 1.79, O66 1.80, O48 1.83, O77 1.84, O52 1.98", "O106": "H107 0.96, Al75 1.73", "Ge112": "H115 1.51, H114 1.52, H116 1.52, H113 1.54", "H116": "Ge112 1.52"}, "bader_charges_e": {"Al63": 2.6, "O106": -1.43, "Ge112": 1.37, "H116": -0.35, "sum over the atoms from the gas": 0.01}, "gap_eV": {"r²SCAN+rVV10": 4.46, "HSE06-D3(BJ)": 5.54}, "dipole_e_Å": -0.25}}, "vibrations": {"method": "r²SCAN+rVV10, harmonic, with imaginary wavenumbers written as negative", "moving_atoms": "H5GeO2", "zero_point_energy_less_the_reactants_eV": 0.06, "wavenumbers_per_cm": [2597, 2197, 2171, 2156, 2082, 1379, 947, 939, 920, 824, 817, 808, 754, 657, 494, 431, 401, 320, 274, 239, 156, 56, 47, 35]}, "positions_Å": "O48 9.73 1.31 12.21; O52 12.66 1.45 13.28; Al63 10.74 1.23 13.72; O66 11.33 -0.46 13.53; Al75 9.24 2.51 15.78; O77 9.43 0.84 14.96; O79 10.58 2.89 14.37; O106 10.13 2.47 17.26; H107 10.31 3.30 17.71; Ge112 12.91 1.25 17.56; H113 14.35 0.73 17.63; H114 12.95 2.74 17.90; H115 12.06 0.48 18.55; H116 12.43 1.03 16.14"}, "reactions": [{"sort": "exchange of its H with the face's O–H", "equation": "O–H* + GeH₄ → O–GeH₃* + H₂", "outcome": "All the structures that it had calculated, on any proposed path, were then linked to their near neighbours. The top that is given is the highest structure on the lowest such chain from the whole molecule to a product of this sort, perhaps at another site. That product is the one given on the surface. Any doubts or notes on a saddle or a path are the first search's. At the path's start a proton had already moved. Driven back in DFT, that crossed a saddle at about +0.70 eV in r²SCAN+rVV10, which isn't clearly above the rest of the path. The by-product was then taken away and the rest relaxed by DFT, with no saddle for its leaving searched for.", "doubts": ["Its top is the highest structure on the lowest way through all that DFT's search calculated, and may be no true saddle.", "Some of these results are doubtful; see the notes after them."], "values": [{"quantity": "barrier, from the bound molecule to the approximate top", "eV": {"r²SCAN+rVV10": 1.32, "HSE06-D3(BJ)": 1.37, "optB88-vdW": 1.31, "rev-vdW-DF2": 1.29, "ωB97M-V": 1.53}, "agreement": "The slab's 5 methods with dispersion span 0.24 eV, or 18% of r²SCAN+rVV10's value."}, {"quantity": "energy of the approximate top, from the reactants apart", "eV": {"r²SCAN+rVV10": 0.89, "HSE06-D3(BJ)": 0.86, "optB88-vdW": 0.87, "rev-vdW-DF2": 0.96, "ωB97M-V": 1.05}, "agreement": "The slab's 5 methods with dispersion agree on the sign, and span 0.19 eV, or 21% of r²SCAN+rVV10's value."}, {"quantity": "reaction energy with all the products on the surface, from the reactants apart", "eV": {"r²SCAN+rVV10": -0.41, "HSE06-D3(BJ)": -0.42, "optB88-vdW": -0.49, "rev-vdW-DF2": -0.34, "ωB97M-V": -0.41}, "agreement": "The slab's 5 methods with dispersion agree on the sign, and span 0.15 eV, or 37% of r²SCAN+rVV10's value."}, {"quantity": "reaction energy with the by-product in the gas, from the reactants apart", "eV": {"r²SCAN+rVV10": -0.27, "HSE06-D3(BJ)": -0.27, "optB88-vdW": -0.34, "rev-vdW-DF2": -0.23, "ωB97M-V": -0.25}, "agreement": "The slab's 5 methods with dispersion agree on the sign, and span 0.11 eV, or 41% of r²SCAN+rVV10's value."}, {"quantity": "desorption energy of the by-product, which includes the surface's relaxation afterwards, with no barrier searched for", "eV": {"r²SCAN+rVV10": 0.14, "HSE06-D3(BJ)": 0.14, "optB88-vdW": 0.15, "rev-vdW-DF2": 0.11, "ωB97M-V": 0.16}, "agreement": "The slab's 5 methods with dispersion agree on the sign, and span 0.05 eV, or 36% of r²SCAN+rVV10's value."}], "states": [{"state": "the approximate top", "lengths_Å": {"H108–H113": 1.06, "Ge112–O106": 1.97, "O69–H108": 1.17, "Ge112–H113": 1.9, "H107–O69": 3.58, "O106–H107": 0.97, "O79–H108": 2.93}, "bonded_neighbours_Å": {"O69": "H108 1.17, Al80 1.76, Al68 1.77", "O79": "Al54 1.74, Al63 1.76, Al75 1.88", "O106": "H107 0.97, Al75 1.84, Ge112 1.97", "H107": "O106 0.97", "H108": "O69 1.17", "Ge112": "H115 1.52, H114 1.54, H116 1.54, H113 1.90, O106 1.97", "H113": "Ge112 1.90"}, "bader_charges_e": {"O69": -1.56, "O79": -1.72, "O106": -1.35, "H107": 0.58, "H108": 0.48, "Ge112": 1.6, "H113": -0.46}, "gap_eV": {"r²SCAN+rVV10": 4.0, "HSE06-D3(BJ)": 4.72}, "dipole_e_Å": -0.18}, {"state": "the products together on the surface", "bonded_neighbours_Å": {"O69": "H107 1.03, Al80 1.78, Al68 1.80", "O79": "Al54 1.78, Al63 1.79, Al75 1.98", "O106": "Al75 1.73, Ge112 1.75", "H107": "O69 1.03", "H108": "H113 0.75", "Ge112": "H115 1.53, H116 1.53, H114 1.54, O106 1.75", "H113": "H108 0.75"}, "bader_charges_e": {"O69": -1.57, "O79": -1.68, "O106": -1.47, "H107": 0.65, "H108": 0.04, "Ge112": 1.68, "H113": -0.05}, "gap_eV": {"r²SCAN+rVV10": 4.36, "HSE06-D3(BJ)": 5.32}, "dipole_e_Å": -0.32}, {"state": "the product without its by-product", "bonded_neighbours_Å": {"O69": "H107 1.03, Al80 1.79, Al68 1.80", "O79": "Al54 1.78, Al63 1.79, Al75 1.98", "O106": "Al75 1.72, Ge112 1.75", "H107": "O69 1.03", "Ge112": "H115 1.53, H116 1.53, H114 1.54, O106 1.75"}, "bader_charges_e": {"O69": -1.57, "O79": -1.68, "O106": -1.48, "H107": 0.65, "Ge112": 1.68}, "gap_eV": {"r²SCAN+rVV10": 4.27, "HSE06-D3(BJ)": 5.25}, "dipole_e_Å": -0.33}], "vibrations_at_its_top": {"method": "r²SCAN+rVV10, harmonic, with imaginary wavenumbers written as negative", "moving_atoms": "H6GeO3", "zero_point_energy_less_the_reactants_eV": -0.01, "wavenumbers_per_cm": [3715, 2142, 2078, 2039, 1616, 1384, 1220, 1128, 1046, 937, 895, 844, 826, 825, 729, 691, 576, 539, 521, 498, 399, 390, 371, 273, 258, 164, 109, 63, 45, -567]}, "positions_Å": {"the approximate top": "Al54 -0.62 4.40 13.82; Al63 0.40 1.25 13.70; Al68 3.51 2.59 13.85; O69 2.86 3.84 14.94; Al75 -1.18 2.52 15.61; O79 0.11 2.88 14.29; Al80 2.29 5.39 14.34; O106 -0.13 2.54 17.12; H107 0.62 1.95 16.98; H108 2.42 3.51 15.97; Ge112 0.69 4.16 17.87; H113 2.06 3.25 16.92; H114 1.29 5.41 17.20; H115 1.40 3.76 19.16; H116 -0.75 4.59 18.24", "the product without its by-product": "Al54 -0.66 4.35 13.83; Al63 0.38 1.22 13.72; Al68 3.51 2.55 13.80; O69 2.58 3.71 14.80; Al75 -1.11 2.51 15.77; O79 0.22 2.89 14.36; Al80 2.26 5.40 14.30; O106 -0.19 2.54 17.23; H107 1.62 3.34 14.84; Ge112 0.33 3.91 18.19; H114 1.27 4.81 17.38; H115 1.08 3.35 19.40; H116 -0.88 4.73 18.65"}, "notes_on_the_results": {"doubts": ["The path's start lies 0.66 eV above the reactants apart. No path up to it was converged, so a higher saddle may lie there.", "By the path's start, O79–H108 parted too. The energies include that."]}}, {"sort": "scission of its Ge–H bond", "equation": "GeH₄ → GeH₃* + H*", "reacting_bonds": {"where_the_path's_search_began": "with the molecule's Ge brought to an OH bonded to two Al, and its H to an Al atom bonded to five O, across the bond between those", "bonds_to_form": ["Ge112–O71", "H115–Al89"], "bonds_to_break": ["Ge112–H115"], "bonds_free_to_break_or_stay": ["O71–Al89"]}, "outcome": "One saddle was found on the path.", "values": [{"quantity": "barrier, from the bound molecule to the highest saddle", "eV": {"r²SCAN+rVV10": 1.42, "HSE06-D3(BJ)": 1.45, "optB88-vdW": 1.37, "rev-vdW-DF2": 1.32, "ωB97M-V": 1.54}, "agreement": "The slab's 5 methods with dispersion span 0.22 eV, or 15% of r²SCAN+rVV10's value."}, {"quantity": "energy of the highest saddle, from the reactants apart", "eV": {"r²SCAN+rVV10": 0.99, "HSE06-D3(BJ)": 0.94, "optB88-vdW": 0.92, "rev-vdW-DF2": 1.0, "ωB97M-V": 1.06}, "agreement": "The slab's 5 methods with dispersion agree on the sign, and span 0.14 eV, or 14% of r²SCAN+rVV10's value."}, {"quantity": "reaction energy with all the products on the surface, from the reactants apart", "eV": {"r²SCAN+rVV10": 0.8, "HSE06-D3(BJ)": 0.79, "optB88-vdW": 0.64, "rev-vdW-DF2": 0.74, "ωB97M-V": 0.75}, "agreement": "The slab's 5 methods with dispersion agree on the sign, and span 0.16 eV, or 20% of r²SCAN+rVV10's value."}], "states": [{"state": "the saddle", "is": "a saddle", "energy_eV": 0.99, "lengths_Å": {"Ge112–O71": 2.0, "H115–Al89": 1.7, "Ge112–H115": 1.94, "O71–Al89": 2.03}, "angles_deg": {"H115–Ge112–O71": 72, "Al89–O71–Ge112": 94, "Ge112–H115–Al89": 108, "O71–Al89–H115": 76}, "imaginary_wavenumber_per_cm": 105, "bonded_neighbours_Å": {"O71": "H102 1.02, Al88 1.91, Al89 2.03, Ge112 2.00", "Al89": "H115 1.70, O90 1.83, O81 1.85, O78 1.95, O71 2.03, O56 2.15", "Ge112": "H116 1.51, H113 1.52, H114 1.56, H115 1.94, O71 2.00", "H115": "Al89 1.70, Ge112 1.94"}, "bader_charges_e": {"O71": -1.47, "Al89": 2.56, "Ge112": 1.57, "H115": -0.67, "sum over the atoms from the gas": -0.06}, "gap_eV": {"r²SCAN+rVV10": 4.36, "HSE06-D3(BJ)": 5.16}, "dipole_e_Å": -0.2}, {"state": "the path's end", "is": "a minimum", "energy_eV": 0.8, "lengths_Å": {"Ge112–O71": 1.89, "H115–Al89": 1.6, "Ge112–H115": 2.89, "O71–Al89": 2.18}, "bonded_neighbours_Å": {"O71": "H102 1.03, Ge112 1.89, Al88 1.96, Al89 2.18", "Al89": "H115 1.60, O90 1.83, O81 1.84, O78 1.98, O71 2.18", "Ge112": "H116 1.51, H113 1.52, H114 1.52, O71 1.89", "H115": "Al89 1.60"}, "bader_charges_e": {"O71": -1.44, "Al89": 2.53, "Ge112": 1.56, "H115": -0.76, "sum over the atoms from the gas": -0.06}, "gap_eV": {"r²SCAN+rVV10": 4.56, "HSE06-D3(BJ)": 5.46}, "dipole_e_Å": -0.07, "other_bonds_since_the_reactants": "O56–Al89 parted"}]}, {"sort": "loss of a proton from its Ge–H to the face's O", "equation": "GeH₄ → GeH₃* + H*, with the H going to the face's O", "reacting_bonds": {"where_the_path's_search_began": "with the molecule's H brought to an O atom bonded to three Al, and its Ge to an Al atom bonded to five O, across the bond between those", "bonds_to_form": ["H114–O90", "Ge112–Al89"], "bonds_to_break": ["Ge112–H114"], "bonds_free_to_break_or_stay": ["O90–Al89"]}, "outcome": "One saddle was found on the path. The product has a lower form, which a learned potential found and DFT relaxed, and the way to it wasn't calculated. The reaction energy is that form's.", "values": [{"quantity": "barrier, from the bound molecule to the highest saddle", "eV": {"r²SCAN+rVV10": 1.58, "HSE06-D3(BJ)": 1.59, "optB88-vdW": 1.55, "rev-vdW-DF2": 1.44, "ωB97M-V": 1.81}, "agreement": "The slab's 5 methods with dispersion span 0.37 eV, or 23% of r²SCAN+rVV10's value."}, {"quantity": "energy of the highest saddle, from the reactants apart", "eV": {"r²SCAN+rVV10": 1.15, "HSE06-D3(BJ)": 1.08, "optB88-vdW": 1.11, "rev-vdW-DF2": 1.11, "ωB97M-V": 1.33}, "agreement": "The slab's 5 methods with dispersion agree on the sign, and span 0.25 eV, or 22% of r²SCAN+rVV10's value."}, {"quantity": "reaction energy with all the products on the surface, from the reactants apart", "eV": {"r²SCAN+rVV10": 0.19, "HSE06-D3(BJ)": 0.05, "optB88-vdW": 0.12, "rev-vdW-DF2": 0.17, "ωB97M-V": 0.14}, "agreement": "The slab's 5 methods with dispersion agree on the sign, and span 0.14 eV, or 74% of r²SCAN+rVV10's value."}], "states": [{"state": "the saddle", "is": "a saddle", "energy_eV": 1.15, "lengths_Å": {"H114–O90": 1.15, "Ge112–Al89": 2.74, "Ge112–H114": 1.97, "O90–Al89": 2.03}, "angles_deg": {"Ge112–H114–O90": 163, "Al89–O90–H114": 67, "H114–Ge112–Al89": 44, "O90–Al89–Ge112": 79}, "imaginary_wavenumber_per_cm": 569, "bonded_neighbours_Å": {"Al89": "O71 1.84, O81 1.86, O78 1.88, O56 2.00, O90 2.03, H114 1.90, Ge112 2.74", "O90": "H114 1.15, Al75 1.84, Al54 1.97, Al89 2.03", "Ge112": "H113 1.53, H115 1.55, H116 1.55, Al89 2.74", "H114": "O90 1.15, Al89 1.90"}, "bader_charges_e": {"Al89": 2.56, "O90": -1.56, "Ge112": 0.59, "H114": 0.35, "sum over the atoms from the gas": -0.13}, "gap_eV": {"r²SCAN+rVV10": 3.4, "HSE06-D3(BJ)": 4.02}, "dipole_e_Å": -0.61}, {"state": "the settled product", "bonded_neighbours_Å": {"Al89": "O71 1.86, O81 1.89, O78 1.93, O90 1.99, Ge112 2.48", "O90": "H114 0.98, Al75 1.98, Al89 1.99, Al54 2.05", "Ge112": "H116 1.54, H113 1.54, H115 1.55, Al89 2.48", "H114": "O90 0.98"}, "bader_charges_e": {"Al89": 2.5, "O90": -1.51, "Ge112": 0.38, "H114": 0.62}, "gap_eV": {"r²SCAN+rVV10": 3.51, "HSE06-D3(BJ)": 4.18}, "dipole_e_Å": -0.5}]}], "rates": {"about": "Rates are by transition-state theory, from each named method's energies on r²SCAN+rVV10's structures, with a value for each temperature. The spread is the range of the methods' logarithms. rev-vdW-DF2 and optB88-vdW are close kin, so their agreement shows little. Gases are ideal, with their translation, rigid rotation, symmetry number and spin. Calculated vibrations are r²SCAN+rVV10's harmonic ones, of the whole molecule and of the surface's light atoms that it engages. A small imaginary one counts as real, and any under 50 cm⁻¹ is raised to that. Estimated vibrations come from a rule of ours, which turns a gas's rigid motions into soft vibrations and is fitted to calculated ones, so their prefactors are only typical ones. On 919 calculated states, most of them outside that fit, it misses the free energy's thermal part by 12% on average (about 13-fold in a rate at 280 °C), and by far more with bulky ligands, so it's shifted to match a like calculated state where there is one. Every site is taken to cover 0.2 nm², to match the calculated one, to ignore its neighbours and to trap each molecule that strikes it while it's empty. Desorption follows from that by detailed balance. “At once” marks a constant over kT/h, about 10¹³ s⁻¹, where this theory fails and no spread is given. A reaction's rate is how fast an unreacted site is converted for good, if that were its only reaction. A product can fall back until its by-product leaves, or until a further step uses it up, which is assumed to take a second. Only the time that a site spends unreacted is counted, so a rate can exceed that step's. The rate includes the wait for a molecule, so it can't exceed the collisions, and methods that all reach that limit may still differ on the barrier. Tunnelling, other conformers and a weakly bound molecule's free gliding are left out, so the spread isn't the whole error. These are single steps on an ideal face, and not rates of growth.", "celsius": [150, 250, 350, 450], "gas_pressure_Pa": 10, "log10_collisions_with_a_site_per_second": [4.5, 4.4, 4.4, 4.3], "the_whole_molecule": {"vibrations": "calculated", "entropy_of_adsorption_J_per_mol_K_at_250_C_and_1_bar": -120, "desorption": {"log10_prefactor_per_second_at_250_C": 14.5, "arrhenius_activation_energy_eV_at_250_C": {"r²SCAN+rVV10": 0.3, "rev-vdW-DF2": 0.2, "optB88-vdW": 0.32, "HSE06-D3(BJ)": 0.38, "ωB97M-V": 0.35}, "log10_rate_constant_per_second": {"r²SCAN+rVV10": [10.9, 11.6, 12.1, 12.4], "rev-vdW-DF2": [12.1, 12.6, 12.8, 13.0], "optB88-vdW": [10.6, 11.4, 11.9, 12.2], "HSE06-D3(BJ)": [9.9, 10.8, 11.4, 11.8], "ωB97M-V": [10.3, 11.1, 11.6, 12.0], "spread": [2.2, 1.8, 1.4, 1.2]}}, "log10_share_of_sites_taken_if_it_did_not_react": {"r²SCAN+rVV10": [-6.4, -7.2, -7.7, -8.0], "rev-vdW-DF2": [-7.6, -8.1, -8.5, -8.7], "optB88-vdW": [-6.2, -7.0, -7.5, -7.8], "HSE06-D3(BJ)": [-5.4, -6.4, -7.0, -7.4], "ωB97M-V": [-5.8, -6.7, -7.2, -7.6], "spread": [2.2, 1.7, 1.5, 1.3]}}, "reactions": [{"equation": "O–H* + GeH₄ → O–GeH₃* + H₂", "note": "An approximate top stands in for its transition state, so its rate is rough.", "vibrations": "calculated", "over_its_transition_state_from_the_bound_molecule": {"log10_prefactor_per_second_at_250_C": 11.3, "arrhenius_activation_energy_eV_at_250_C": {"r²SCAN+rVV10": 1.22, "rev-vdW-DF2": 1.19, "optB88-vdW": 1.21, "HSE06-D3(BJ)": 1.27, "ωB97M-V": 1.43}, "log10_rate_constant_per_second": {"r²SCAN+rVV10": [-3.3, -0.5, 1.4, 2.8], "rev-vdW-DF2": [-2.9, -0.2, 1.7, 3.0], "optB88-vdW": [-3.2, -0.4, 1.4, 2.8], "HSE06-D3(BJ)": [-3.9, -1.0, 1.0, 2.4], "ωB97M-V": [-5.7, -2.5, -0.3, 1.3], "spread": [2.8, 2.3, 2.0, 1.7]}}, "log10_reverse_rate_constant_per_second": {"r²SCAN+rVV10": [-4.3, -1.3, 0.6, 2.1], "rev-vdW-DF2": [-4.2, -1.3, 0.7, 2.1], "optB88-vdW": [-4.9, -1.8, 0.2, 1.7], "HSE06-D3(BJ)": [-4.0, -1.1, 0.8, 2.2], "ωB97M-V": [-6.1, -2.8, -0.6, 1.0], "spread": [2.1, 1.7, 1.4, 1.2]}, "desorption_of_its_by_product": "at once", "log10_chance_that_a_colliding_molecule_reacts_before_it_leaves": {"r²SCAN+rVV10": [-14.1, -12.1, -10.6, -9.6], "rev-vdW-DF2": [-15.0, -12.7, -11.2, -10.0], "optB88-vdW": [-13.8, -11.8, -10.4, -9.4], "HSE06-D3(BJ)": [-13.8, -11.8, -10.4, -9.4], "ωB97M-V": [-16.0, -13.6, -11.9, -10.7], "spread": [2.2, 1.8, 1.5, 1.3]}, "log10_rate_per_site_per_second_if_it_were_the_only_reaction": {"r²SCAN+rVV10": [-9.7, -7.7, -6.3, -5.2], "rev-vdW-DF2": [-10.5, -8.3, -6.8, -5.7], "optB88-vdW": [-9.4, -7.4, -6.0, -5.0], "HSE06-D3(BJ)": [-9.3, -7.4, -6.0, -5.0], "ωB97M-V": [-11.5, -9.2, -7.5, -6.3], "spread": [2.2, 1.8, 1.5, 1.3]}}, {"equation": "GeH₄ → GeH₃* + H*", "note": "By r²SCAN+rVV10 at 150 °C its product mostly falls back, so its rate rests on the assumed further step, and would be higher if that is quicker.", "vibrations": "calculated and estimated", "over_its_transition_state_from_the_bound_molecule": {"log10_prefactor_per_second_at_250_C": 12.8, "log10_rate_constant_per_second": {"r²SCAN+rVV10": [-3.1, -0.1, 2.0, 3.5], "rev-vdW-DF2": [-2.0, 0.9, 2.8, 4.2], "optB88-vdW": [-2.5, 0.4, 2.4, 3.8], "HSE06-D3(BJ)": [-3.5, -0.4, 1.7, 3.3], "ωB97M-V": [-4.5, -1.2, 1.0, 2.7], "spread": [2.5, 2.1, 1.8, 1.5]}}, "log10_rate_per_site_per_second_if_it_were_the_only_reaction": {"r²SCAN+rVV10": [-21.0, -19.2, -18.0, -17.1], "rev-vdW-DF2": [-20.3, -18.6, -17.5, -16.7], "optB88-vdW": [-19.1, -17.7, -16.7, -16.0], "HSE06-D3(BJ)": [-20.8, -19.0, -17.8, -16.9], "ωB97M-V": [-20.3, -18.6, -17.5, -16.7], "spread": [1.9, 1.5, 1.3, 1.1]}}, {"equation": "GeH₄ → GeH₃* + H*, with the H going to the face's O", "note": "By r²SCAN+rVV10 at 150 °C its product mostly falls back, so its rate rests on the assumed further step, and would be higher if that is quicker.", "vibrations": "calculated and estimated", "over_its_transition_state_from_the_bound_molecule": {"log10_prefactor_per_second_at_250_C": 12.8, "log10_rate_constant_per_second": {"r²SCAN+rVV10": [-5.0, -1.6, 0.7, 2.4], "rev-vdW-DF2": [-3.3, -0.3, 1.8, 3.4], "optB88-vdW": [-4.7, -1.4, 0.9, 2.5], "HSE06-D3(BJ)": [-5.1, -1.7, 0.6, 2.3], "ωB97M-V": [-7.8, -3.8, -1.2, 0.8], "spread": [4.5, 3.5, 3.0, 2.6]}}, "log10_rate_per_site_per_second_if_it_were_the_only_reaction": {"r²SCAN+rVV10": [-14.2, -13.7, -13.4, -13.1], "rev-vdW-DF2": [-13.9, -13.5, -13.2, -12.9], "optB88-vdW": [-13.3, -13.0, -12.8, -12.6], "HSE06-D3(BJ)": [-12.5, -12.4, -12.2, -12.1], "ωB97M-V": [-13.9, -13.2, -13.0, -12.7], "spread": [1.7, 1.3, 1.2, 1.0]}}]}, "notes_on_the_results": {"doubts": ["One of the face's protons moved to, or well towards, another atom under the bound molecule. The binding includes that, and no barrier to it was searched for."]}, "run_times": ["placing of the adsorbate's starts, by geometry alone: 2 s on 4 vCPUs (AMD EPYC).", "relaxations with a learned potential, and not DFT, 2 runs (116 atoms): 3 to 26 s each on one shared H100.", "anneals by molecular dynamics, and relaxations with a learned potential, and not DFT, 4 runs (114 to 116 atoms): 13 to 108 s each on one shared H100.", "search for poses with the learned potential PET-MAD-S 1.6.0 and D3 (116 atoms): 1,275 s on 16 vCPUs (AMD EPYC).", "r²SCAN+rVV10 relaxation, with the learned potential PET-MAD choosing the steps, 18 runs (111 to 116 atoms): 35 to 360 s each on 16 vCPUs (AMD EPYC, Intel Xeon).", "r²SCAN+rVV10 single point, with a search for lower electronic states, 23 runs (111 to 116 atoms): 37 to 136 s each on 16 vCPUs (AMD EPYC, Intel Xeon).", "r²SCAN+rVV10 relaxation of a molecule in the DFT code, with the learned potential PET-MAD choosing the steps, 2 runs (2 to 5 atoms): 23 to 35 s each on 8 vCPUs (AMD EPYC, Intel Xeon).", "r²SCAN+rVV10 single point of a molecule in the DFT code, with a search for lower electronic states, 2 runs (2 to 5 atoms): 21 to 54 s each on 8 vCPUs (AMD EPYC, Intel Xeon).", "search for the step's paths with the learned potential PET-MAD and D3(BJ), 3 runs (116 atoms): 4,716 to 6,268 s each on 16 vCPUs (AMD EPYC).", "first guesses at the step's saddles with the learned potential PET-MAD and D3(BJ), 3 runs (116 atoms): 439 to 684 s each on 16 vCPUs (AMD EPYC).", "searches for saddles and their ends with a learned potential, and not DFT, 9 runs (116 atoms): 17 to 146 s each on one shared H100.", "turning groups about their bonds, with no energies, 3 runs: 2 to 4 s each on 4 vCPUs (AMD EPYC).", "checks of the proposed structures with the learned potential PET-MAD and D3(BJ), 3 runs (116 atoms): 223 to 445 s each on 8 vCPUs (AMD EPYC).", "r²SCAN+rVV10 search for saddles and their ends in the DFT code, with the learned potential PET-MAD choosing the steps, 3 runs (116 atoms): 761 to 1,571 s each on 32 vCPUs (Intel Xeon).", "rev-vdW-DF2 single point of a molecule in the DFT code, with a search for lower electronic states, 2 runs (2 to 5 atoms): 33 to 75 s each on 8 vCPUs (Intel Xeon).", "optB88-vdW single point of a molecule in the DFT code, with a search for lower electronic states, 2 runs (2 to 5 atoms): 33 to 71 s each on 8 vCPUs (Intel Xeon).", "HSE06-D3(BJ) single point of a molecule in the DFT code, with a search for lower electronic states, 2 runs (2 to 5 atoms): 40 to 81 s each on 8 vCPUs (Intel Xeon).", "ωB97M-V single point of a molecule in the DFT code, with a search for lower electronic states, 2 runs (2 to 5 atoms): 38 to 153 s each on 8 vCPUs (AMD EPYC, Intel Xeon).", "rev-vdW-DF2 single point, with a search for lower electronic states, 6 runs (111 to 116 atoms): 30 to 144 s each on 16 vCPUs (AMD EPYC, Intel Xeon).", "optB88-vdW single point, with a search for lower electronic states, 6 runs (111 to 116 atoms): 32 to 99 s each on 16 vCPUs (AMD EPYC, Intel Xeon).", "HSE06-D3(BJ) single point, with a search for lower electronic states (111 atoms): 14 s on one H200.", "ωB97M-V single point, with a search for lower electronic states (111 atoms): 23 s on one H200.", "rev-vdW-DF2 single points on 3 structures in the DFT code, with a search for lower electronic states, 2 runs (116 atoms): 128 to 149 s each on 16 vCPUs (AMD EPYC).", "optB88-vdW single points on 3 structures in the DFT code, with a search for lower electronic states, 2 runs (116 atoms): 85 to 199 s each on 16 vCPUs (AMD EPYC, Intel Xeon).", "HSE06-D3(BJ) single points on 3 structures in the DFT code, with a search for lower electronic states, 2 runs (116 atoms): 934 to 1,201 s each on 16 vCPUs (Intel Xeon).", "ωB97M-V single points on 3 structures in the DFT code, with a search for lower electronic states, 2 runs (116 atoms): 1,079 to 2,487 s each on 16 vCPUs (AMD EPYC, Intel Xeon).", "HSE06-D3(BJ) single point, with a search for lower electronic states, 5 runs (114 to 116 atoms): 137 to 342 s each on 16 vCPUs (AMD EPYC, Intel Xeon).", "ωB97M-V single point, with a search for lower electronic states, 5 runs (114 to 116 atoms): 350 to 648 s each on 16 vCPUs (AMD EPYC, Intel Xeon).", "rev-vdW-DF2 single points on 4 structures in the DFT code, with a search for lower electronic states (116 atoms): 136 s on 16 vCPUs (AMD EPYC).", "optB88-vdW single points on 4 structures in the DFT code, with a search for lower electronic states (116 atoms): 280 s on 16 vCPUs (Intel Xeon).", "HSE06-D3(BJ) single points on 4 structures in the DFT code, with a search for lower electronic states (116 atoms): 632 s on 16 vCPUs (AMD EPYC).", "ωB97M-V single points on 4 structures in the DFT code, with a search for lower electronic states (116 atoms): 2,808 s on 16 vCPUs (Intel Xeon).", "r²SCAN+rVV10 force constants by finite differences in the DFT code, 13 runs (111 to 116 atoms): 101 to 1,044 s each on 16 vCPUs (AMD EPYC, Intel Xeon).", "r²SCAN+rVV10 force constants by finite differences in the DFT code, 2 runs (2 to 5 atoms): 34 to 137 s each on 8 vCPUs (AMD EPYC, Intel Xeon).", "r²SCAN+rVV10 search for saddles and their ends in the DFT code, with the learned potential PET-MAD choosing the steps (116 atoms): 702 s on 16 vCPUs (AMD EPYC)."]}